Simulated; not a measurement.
{"formula": "AgNbS3", "space_group": "Cmcm", "property": "Seebeck coefficient against doping and temperature", "of": {"carriers": "holes"}, "method": {"name": "Boltzmann equation at a constant relaxation time, on HSE06's bands with spin–orbit coupling, as our own script fitted them to its levels and r²SCAN's", "program": "The DFT code and BoltzTraP2 26.3.1", "known_error": "In our tests on five undoped semimetals at 300 K, it had the wrong sign in two, and missed the measured coefficients by 8 to 79 μV/K, while it gave another, Fe₂VAl, a false gap of about 1 eV. In later tests with the DFT code on ScAs and WSi₂, whose bands overlap by over 1 eV, it had the right signs, and missed their small coefficients by up to 7 μV/K. In our tests on 16 doped crystals with gaps under 1 eV in r²SCAN, it missed 66 measured coefficients by 20 μV/K in the median, and nine in ten by under 70."}, "notes": ["BoltzTraP2 interpolated the bands from 183 k-points that symmetry leaves distinct, and misses further points near the edges by about 1 meV.", "The undoped values hang on the gap, and the coefficient above all on the assumption that electrons and holes have the same relaxation time. At 300 K they hold only for a perfect crystal, since a real one's defects can outnumber so few carriers.", "Each mass is that of one parabolic band with as many holes and the same conductivity or Seebeck coefficient. Those are of the holes alone, and count the undoped crystal's own among them.", "The values without an axis are for grains of all orientations side by side.", "While one sign of carrier conducts, the coefficient depends on how the relaxation time changes with energy, and not on its length. The second set of values has scattering in proportion to the density of states, which in doped crystals missed measurements by more, nearly always falling short, and sometimes had the wrong sign.", "Doping only moves the Fermi level in the static crystal's bands, which is crude at 10²¹ per cm³. Phonon drag and polarons are left out, and whether the crystal can be so doped or so heated isn't calculated.", "The remaining notes are on the crystal's structure and ground state.", "r²SCAN puts Cu's and Ag's filled d levels too high, so such a compound's gap is typically 0.6 to 1.1 eV too narrow, and can close."], "caution": "Some of these results are doubtful; see the notes after them.", "values": {"net_doping_per_cm3": [1e+18, 1e+19, 1e+20, 1e+21], "seebeck_coefficient_microvolt_per_K": {"300 K": [415, 225, 73, 26], "600 K": [140, 285, 134, 51], "900 K": [64, 171, 180, 77]}, "seebeck_coefficient_with_scattering_by_density_of_states_microvolt_per_K": {"300 K": [368, 183, 45, -14], "600 K": [127, 238, 90, -19], "900 K": [68, 144, 121, -13]}, "seebeck_coefficient_by_axis_microvolt_per_K": {"a": {"300 K": [420, 231, 76, 41], "600 K": [58, 281, 140, 77], "900 K": [-11, 120, 191, 111]}, "b": {"300 K": [425, 236, 81, 23], "600 K": [37, 285, 147, 47], "900 K": [-13, 118, 191, 73]}, "c": {"300 K": [412, 221, 70, 22], "600 K": [198, 286, 130, 44], "900 K": [119, 204, 175, 66]}}, "conductivity_over_relaxation_time_1e18_per_ohm_m_s": {"300 K": [0.066, 0.65, 6.0, 43], "600 K": [0.23, 0.65, 5.8, 41], "900 K": [0.94, 1.1, 5.6, 39]}, "conductivity_over_relaxation_time_by_axis_1e18_per_ohm_m_s": {"a": {"300 K": [0.03, 0.3, 3.0, 24], "600 K": [0.13, 0.32, 3.0, 25], "900 K": [0.58, 0.63, 2.9, 25]}, "b": {"300 K": [0.029, 0.29, 3.1, 26], "600 K": [0.13, 0.32, 3.1, 25], "900 K": [0.61, 0.66, 3.1, 23]}, "c": {"300 K": [0.14, 1.4, 12, 77], "600 K": [0.42, 1.3, 11, 73], "900 K": [1.6, 2.1, 11, 68]}}, "undoped_seebeck_coefficient_microvolt_per_K": {"300 K": 76, "600 K": 54, "900 K": 49}, "undoped_seebeck_coefficient_with_scattering_by_density_of_states_microvolt_per_K": {"300 K": 56, "600 K": 55, "900 K": 58}, "undoped_seebeck_coefficient_by_axis_microvolt_per_K": {"a": {"300 K": -85, "600 K": -36, "900 K": -27}, "b": {"300 K": -122, "600 K": -58, "900 K": -29}, "c": {"300 K": 191, "600 K": 124, "900 K": 106}}, "undoped_conductivity_over_relaxation_time_1e18_per_ohm_m_s": {"300 K": 0.0051, "600 K": 0.21, "900 K": 0.93}, "undoped_conductivity_over_relaxation_time_by_axis_1e18_per_ohm_m_s": {"a": {"300 K": 0.003, "600 K": 0.13, "900 K": 0.58}, "b": {"300 K": 0.003, "600 K": 0.13, "900 K": 0.61}, "c": {"300 K": 0.0093, "600 K": 0.38, "900 K": 1.6}}, "undoped_carriers_of_each_sign_per_cm3": {"300 K": 4.2e+16, "600 K": 1.9e+18, "900 K": 9.2e+18}, "fermi_level_below_the_valence_band_top_eV": {"300 K": [-0.06, 0.01, 0.13, 0.5], "600 K": [-0.13, -0.05, 0.11, 0.48], "900 K": [-0.14, -0.1, 0.08, 0.45]}, "conductivity_mass_in_electron_masses": {"300 K": [0.43, 0.43, 0.47, 0.66], "600 K": [0.46, 0.46, 0.49, 0.69], "900 K": [0.49, 0.49, 0.51, 0.72]}, "seebeck_mass_in_electron_masses": {"300 K": [0.55, 0.55, 0.54, 0.87], "600 K": [0.55, 0.55, 0.56, 0.87], "900 K": [0.58, 0.58, 0.6, 0.89]}, "highest_power_factor_over_relaxation_time_1e10_W_per_m_K2_s": {"300 K": 3.9, "600 K": 11, "900 K": 23}, "doping_at_that_power_factor_per_cm3": {"300 K": 3e+19, "600 K": 1e+21, "900 K": 1e+21}, "seebeck_coefficient_at_that_power_factor_microvolt_per_K": {"300 K": 139, "600 K": 51, "900 K": 77}, "with_a_coefficient_of_at_least_100_microvolt_per_K": {"highest_power_factor_over_relaxation_time_1e10_W_per_m_K2_s": {"600 K": 10, "900 K": 22}, "doping_at_that_power_factor_per_cm3": {"600 K": 1e+20, "900 K": 4e+20}, "seebeck_coefficient_at_that_power_factor_microvolt_per_K": {"600 K": 127, "900 K": 101}}, "gap_of_these_bands_eV": 0.29}, "structure": {"cell": {"a": 3.393, "b": 14.121, "c": 7.798}, "sites": [["Ag", "4a", 0, 0, 0], ["Nb", "4c", 0, 0.2629, 0.25], ["S", "4c", 0, 0.8977, 0.25], ["S", "8f", 0, 0.3269, 0.5703]], "relaxed_in": "r²SCAN", "starting_structure": "a calculated one from the Open Quantum Materials Database"}, "ground_state": {"method": "r²SCAN", "program": "dft", "energy_above_hull_meV_per_atom": 2, "magnetic_order": "none"}, "notes_on_the_results": {"notes": ["The bands are r²SCAN's, corrected by a fit to HSE06's own levels at 42 k-points. Near the edges the fit misses a point that is left out of it by about 2 meV, on average.", "The bands have a gap of 0.29 eV, against an overlap of 0.09 eV in r²SCAN with spin–orbit coupling. HSE06 was made self-consistent on a thin k-mesh, which can widen a narrow gap by about 0.05 eV.", "Within 0.3 eV of their top, the valence bands have maxima at the zone-boundary point k = (0, 1, 0) (one valley). Here k is in the reciprocal axes of the conventional cell. Valleys with a barrier of under 15 meV between them count as one.", "If the real crystal has a gap, even HSE06 may leave it too narrow or closed, since the structure was relaxed without one, which can move the bonds that set it.", "The undoped crystal's own electrons and holes change the coefficient by 10 μV/K or more up to 10¹⁹ per cm³ at 600 K and up to 10¹⁹ at 900 K, and the second set's often at heavier doping and lower temperature too. Those values hang on the gap, and on giving electrons and holes the same relaxation time.", "The highest power factor is sought among the dopings of 10¹⁷ to 10²¹ per cm³ that give the coefficient the carriers' own sign, and leave the Fermi level within 0.5 eV of the gap. At 600 and 900 K it is still rising at one of those limits. At 600 and 900 K its coefficient is under 100 μV/K in size, so the carriers' own conduction of heat would leave a poor thermoelectric."]}, "run_times": {"this_property": ["r²SCAN+SOC single point with band energies, 5 runs (10 atoms, 270 k-points): from 24 s (bands at 4 k-points) to 60 s (bands at 102 k-points) on 16 vCPUs (Intel Xeon), summing to 3.1 min.", "Gaussian-process model of a hybrid's correction to the bands, 3 runs: 1 to 2 s each on 4 vCPUs (AMD EPYC), summing to 4 s.", "HSE06+SOC single point with band energies, 2 runs (10 atoms, 36 k-points, light settings): 1.8 min (bands at 18 k-points) and 3.5 min (bands at 12 k-points) on 16 vCPUs (Intel Xeon).", "BoltzTraP2, band interpolation and Boltzmann transport (10 atoms, 7 bands, 183 irreducible k-points): 3 s on 4 vCPUs (AMD EPYC).", "BoltzTraP2, band interpolation and search for valleys (10 atoms, 7 bands, 183 irreducible k-points): 2 s on 4 vCPUs (AMD EPYC).", "Together these used 2.2 vCPU-hours."]}}